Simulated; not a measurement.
{"formula": "LaY2Ag", "space_group": "P4/mmm", "property": "Bader charges", "method": {"name": "r²SCAN, with Bader's analysis of an all-electron density by linearised augmented plane waves (LAPW), on the structure that was relaxed by PAW", "program": "The DFT code, after a first analysis in the DFT code", "known_error": "LAPW is used since a first analysis by PAW showed a very flat density between the atoms. There a small change of the density can create, remove or multiply the electrons outside the atoms, and the DFT code warns that even a small error or strain can change an atom's charge by over 1 e. We give no figure for LAPW's own error, and these values are for one functional, one volume and one k-mesh, and for its default basis. A larger basis can still change or remove a faint maximum."}, "notes": ["A Bader charge is not an oxidation state: in a salt it's usually smaller, and in an alloy it also counts how the atoms share the space.", "Our own script averages the atoms' charges, and gives any maximum of the density on a bond between two like atoms of a non-metal or metalloid to those atoms.", "Electrons between the atoms, as in an electride, count as an atom's unless the density has a maximum there."], "caution": "The crystal's structure or ground state is in some doubt; see the notes after the results.", "structure": {"cell": {"a": 3.695, "c": 8.669}, "sites": [["La", "1a", 0, 0, 0], ["Y", "2h", 0.5, 0.5, 0.2979], ["Ag", "1b", 0, 0, 0.5]], "relaxed_in": "r²SCAN", "starting_structure": "a calculated one from the Alexandria database"}, "values": {"mean_charges_e": {"La": -0.07, "Y": 1.0, "Ag": -1.8}, "mean_basin_volumes_Å3": {"La": 37.0, "Y": 23.3, "Ag": 33.5}, "electrons_outside_the_atoms_per_formula_unit": 0.13}, "ground_state": {"method": "r²SCAN", "program": "dft", "energy_above_hull_meV_per_atom": null, "magnetic_order": "antiferromagnetic"}, "notes_on_the_results": {"notes": ["The density has maxima away from the nuclei, whose 0.13 electrons per formula unit belong to no atom.", "Those maxima are faint: on the way to a nearby nucleus the density falls by at most 0.04%. The charges of a formula unit's atoms add up to the electrons outside the atoms, and so depend on them too.", "A run by PAW on the same build, with a cutoff of 700 eV, has 0.12 electrons per formula unit outside the atoms, and the same charges within 0.02 e.", "The LAPW run was spin-polarised, and its cell of 4 atoms ended with an absolute magnetisation of 2.08 μB, for the first analysis's 2.07.", "The remaining notes are on the crystal's structure and ground state.", "DFT often gives a metal weak moments that the real one lacks, so this one's may not be real."]}, "run_times": {"this_property": ["r²SCAN single point with Bader charges, 2 runs (4 atoms, 2,048 k-points, spin-polarised): 2.6 to 2.8 min each on 4 vCPUs (AMD EPYC).", "r²SCAN all-electron LAPW single point with Bader charges (4 atoms, 2,048 k-points, spin-polarised): 6.5 min on 4 vCPUs (Intel Xeon).", "r²SCAN single point with Bader charges (4 atoms, 2,048 k-points, spin-polarised, 700 eV cutoff): 3.6 min on 4 vCPUs (Intel Xeon).", "Together these used 62 vCPU-minutes."]}}